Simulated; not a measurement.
{"formula": "CaSbF5", "space_group": "Cc", "property": "Bader charges", "method": {"name": "r²SCAN, with Bader's analysis of the density", "program": "our DFT code", "known_error": "In our tests on over 100 crystals, our DFT code's and VASP's mean charges of an element differed by 0.01 e in the median, and by about 0.3 e at most, in perchlorates, where our DFT code's match a calculation with all the electrons."}, "notes": ["A Bader charge is not an oxidation state: in a salt it's usually smaller, and in an alloy it also counts how the atoms share the space.", "Our own script averages the atoms' charges, and gives any maximum of the density on a bond between two like atoms of a non-metal or metalloid to those atoms.", "The values leave out spin–orbit coupling.", "The remaining notes are on the crystal's structure and ground state.", "The gap of a halide in r²SCAN is typically 25 to 35% too narrow, by our tests."], "structure": {"cell": {"a": 8.475, "b": 6.853, "c": 8.443, "beta": 108.55}, "sites": [["Ca", "4a", 0, 0.004, 0], ["Sb", "4a", 0.013, 0.4553, 0.7748], ["F", "4a", 0.0238, 0.1218, 0.7555], ["F", "4a", 0.2315, 0.4983, 0.9798], ["F", "4a", 0.2615, 0.0775, 0.1513], ["F", "4a", 0.4439, 0.1604, 0.4586], ["F", "4a", 0.4496, 0.2149, 0.8578]], "relaxed_in": "r²SCAN", "starting_structure": "a calculated one from the Materials Project"}, "values": {"mean_charges_e": {"Ca": 1.71, "Sb": 2.25, "F": -0.79}, "mean_basin_volumes_Å3": {"Ca": 12.6, "Sb": 18.9, "F": 16.7}}, "ground_state": {"method": "r²SCAN", "program": "our DFT code", "energy_above_hull_meV_per_atom": 61, "magnetic_order": "none"}, "notes_on_the_results": {"notes": ["The remaining notes are on the crystal's structure and ground state.", "The crystal's relaxation began in space group P1 with 14 atoms in the primitive cell, and ended within 0.03 Å of the higher symmetry of space group Cc.", "Another structure of this formula, one from the Materials Project in space group Cmcm, lies 51 meV per atom below the crystal."]}, "run_times": {"this_property": ["Our DFT code, r²SCAN single point with Bader charges (14 atoms, 196 k-points): 17 s on 16 vCPUs (AMD EPYC)."]}}